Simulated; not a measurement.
{"formula": "Al2Si4O10(O2)", "space_group": "P-1", "property": "relaxed structure and formation energy", "method": {"name": "r²SCAN+rVV10", "program": "dft", "known_error": "On layered crystals in our tests, it missed measured formation enthalpies by 0.08 eV per atom and volumes by 1.9% on average. Its competing phases and elements may have used any of our builds. Put on one zero, their energies agreed within 0.13 meV per atom in nine of ten, but about one magnetic run in fifty ended in another state."}, "notes": ["A learned potential took the relaxation's first steps, and DFT finished it. No distortion of lower symmetry was looked for, except any that an order of spins or orbitals brings, so the crystal may be unstable against one.", "The hull is built from a list of measured and predicted phases of these elements, in the same method. Most of those were relaxed by a learned potential and then loosely by DFT, which in a few left the potential's cell as it was.", "A label such as Si1 counts that element's sites, in the structure's order.", "The formation energy is relative to fcc Al, diamond Si and O₂ molecules.", "The gap in r²SCAN+rVV10 is typically 20 to 30% too narrow, by our tests."], "values": {"formation_energy_eV_per_atom": -2.9, "energy_above_hull_meV_per_atom": 82, "cohesive_energy_eV_per_atom": 6.29, "band_gap_eV": 3.86, "gap_is_direct": false, "least_direct_gap_eV": 3.88, "density_g_per_cm3": 2.77, "volume_Å3_per_atom": 11.95, "magnetic_order": "none", "dimensions_of_bonding": 2, "is_polar": false, "nearest_neighbours_Å": {"O–O": 1.57, "Si–O": 1.61, "Al–O": 1.84}, "neighbours": {"Al": "6 O (2 at 1.84, 2 at 1.85 and 2 at 1.91 Å)", "Si1 and Si2": "4 O at 1.61 to 1.64 Å [SiO₄ tetrahedron]", "O1": "1 O at 1.57 Å and 2 Al at 1.85 Å", "O2, O4 and O5": "2 Si at 1.61 to 1.62 Å (133 to 150° apart)", "O3 and O6": "1 Si at 1.63 to 1.64 Å and 2 Al at 1.84 to 1.91 Å"}, "shortest_distances_of_other_pairs_Å": {"Al–Al": 2.86, "Si–Si": 2.96, "Al–Si": 3.15}, "lowest_mixture_of_other_formulas": [{"formula": "SiO2", "space_group": "P3_221", "share_of_atoms": 0.5, "formation_energy_eV_per_atom": -3.055, "structure_is_from": "the Materials Project"}, {"formula": "Al2SiO5", "space_group": "P-1", "share_of_atoms": 0.444, "formation_energy_eV_per_atom": -3.265, "structure_is_from": "the Materials Project"}, {"formula": "O2", "space_group": "C2/m", "share_of_atoms": 0.056, "formation_energy_eV_per_atom": -0.068, "structure_is_from": "the Materials Project"}], "energy_above_that_mixture_meV_per_atom": 82}, "structure": {"cell": {"a": 5.214, "b": 5.222, "c": 9.274, "alpha": 85.96, "beta": 79.53, "gamma": 60.08}, "sites": [["Al", "2i", 0.1857, 0.1854, -0.0002], ["Si", "2i", 0.2394, 0.5065, 0.7033], ["Si", "2i", 0.4151, 0.1499, 0.2978], ["O", "2i", 0.0569, 0.9217, 0.072], ["O", "2i", 0.0624, 0.2839, 0.3643], ["O", "2i", 0.1394, 0.4959, 0.8802], ["O", "2i", 0.3937, 0.174, 0.6367], ["O", "2i", 0.4724, 0.6288, 0.6655], ["O", "2i", 0.4591, 0.1028, 0.1205]], "relaxed_in": "r²SCAN+rVV10", "before_relaxation": {"source": "a calculated one from the Alexandria database", "space_group": "P-1", "cell": {"a": 5.283, "b": 5.284, "c": 9.933, "alpha": 86.05, "beta": 79.54, "gamma": 60.22}, "sites": [["Al", "2i", 0.1855, 0.1853, 0], ["Si", "2i", 0.2358, 0.5075, 0.7195], ["Si", "2i", 0.4184, 0.1472, 0.2809], ["O", "2i", 0.0573, 0.9214, 0.0676], ["O", "2i", 0.0666, 0.2973, 0.3445], ["O", "2i", 0.1367, 0.4953, 0.8865], ["O", "2i", 0.4064, 0.1759, 0.6553], ["O", "2i", 0.4521, 0.6478, 0.6836], ["O", "2i", 0.4595, 0.1005, 0.1138]]}}, "notes_on_the_results": {"notes": ["Through its 6 O, Al shares edges with 3 Al, and corners with 4 Si. Through its 4 O, each Si shares corners with 2 Al and 3 Si (Si–O–Si 133 to 150°).", "The strongest bonds, judged by their lengths, form layers, and the shortest contact between those is O–O at 2.93 Å.", "Another structure of this formula, one from the Materials Project in space group C2/c, lies 1 meV per atom above the crystal, which counts as a tie, and has nearly the same volume.", "No moments survive from a start with parallel spins.", "The band gap is indirect, from a point near k = (0.33, −0.31, 0.03) to the zone-boundary point k = (0, 0, 0.5). The least direct gap lies at the zone-boundary point k = (0, 0, 0.5). Here k is in the reciprocal axes of the conventional cell."]}, "run_times": {"relaxation_and_ground_state": ["The learned potential PET-MAD, first guess at the structure, which DFT may not use (18 atoms): 14 s on 4 vCPUs (Intel Xeon).", "r²SCAN+rVV10 single point (18 atoms, 60 k-points, spin-polarised): 13 s on 4 vCPUs (AMD EPYC 9R45).", "r²SCAN+rVV10 relaxation, 2 runs (18 atoms): 12 s (196 k-points, 2 steps) and 13 s (60 k-points, 10 steps) on 16 vCPUs.", "r²SCAN+rVV10 single point with band energies, 2 runs (18 atoms, 60 k-points): 14 s (bands at 22 k-points) and 33 s (bands at 133 k-points) on 4 vCPUs (Intel Xeon).", "Together these used 12 vCPU-minutes."]}}